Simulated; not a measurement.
{"formula": "BaMoO3(SeO3)", "space_group": "P2_1/c", "property": "point defect", "of": {"defect": "Cl on O's site", "site": ["O", "4e", 0.4927, 0.153, 0.3258]}, "method": {"name": "HSE06 supercell at one k-point, with the atoms held where r²SCAN left them after a search in PBEsol, and corrected for its size", "program": "VASP 6.6.1, with our DFT code for the band gap and the permittivities, and pydefect 0.10.1 for the correction"}, "notes": ["Only the nearest neighbours are listed, so longer bonds may be left out.", "In such a compound of Mo, HSE06's gap may be too wide as well as too narrow, and the levels' depths err with it.", "The remaining notes are on the crystal's structure and ground state.", "In a wide-gap oxide of Ti, V, Nb, Ta, Mo or W, the gap in r²SCAN is typically 0 to 15% below the measured edge of absorption, by our tests."], "caution": "Some of these results are doubtful; see the notes after them.", "structure": {"cell": {"a": 6.274, "b": 10.217, "c": 8.399, "beta": 95.21}, "sites": [["Ba", "4e", 0.2335, 0.1906, 0.0124], ["Mo", "4e", 0.2731, 0.5793, 0.2319], ["Se", "4e", 0.2084, 0.6025, 0.8243], ["O", "4e", 0.0611, 0.0173, 0.2254], ["O", "4e", 0.0834, 0.7388, 0.7409], ["O", "4e", 0.1058, 0.6137, 0.0043], ["O", "4e", 0.3114, 0.088, 0.6982], ["O", "4e", 0.3163, 0.5894, 0.4414], ["O", "4e", 0.4927, 0.153, 0.3258]], "relaxed_in": "r²SCAN", "starting_structure": "a calculated one from the Materials Project"}, "values": {"host_band_gap_eV": 4.42, "stable_charges": [1, -1], "transition_levels": [{"charges": "+1/-1", "above_valence_band_eV": 3.05, "below_conduction_band_eV": 1.37}]}, "ground_state": {"method": "r²SCAN", "program": "our DFT code", "energy_above_hull_meV_per_atom": 0, "magnetic_order": "none"}, "notes_on_the_results": {"notes": ["Charges from +1 to −1 were calculated, in a supercell of 72 atoms whose images lie 10.0 Å apart. There, at one mean-value k-point, away from Γ, VASP relaxed twelve defect structures with PBEsol, and then, with r²SCAN, the best at each charge that the defect held. A relaxation stops, often at its first step in the second functional, once it is predicted to gain under 4 meV more in the first or 8 meV in the second, and that gain is counted. One that runs out of steps may have up to 50 meV left. The size correction (after Kumagai and Oba) uses a static permittivity of 10.4 to 14.5 by axis. Of two sites it is on the one that is lowest at a charge of +1, by 0.47 eV in PBEsol. Its other charges were started only there, and on another site its levels may differ. Of the six sites that O has, only three were calculated.", "VASP then ran HSE06 on three of the defect's structures and on the perfect cell, with the atoms held. Those are the states that were stable in r²SCAN or might become so, and the hybrid hasn't tested any other charge. The valence-band top is the perfect cell's highest level, moved by r²SCAN's step from its k-point to the true top, and the gap of 4.4 eV is HSE06's by our DFT code.", "As the Fermi level rises through the gap, the defect's charge goes from +1 to −1. (+1/−1) lies 3.05 eV above the valence-band top and 1.37 eV below the conduction-band bottom. It takes more than one electron at once (negative U), and there the charge 0 lies 0.11 eV higher.", "Counting from the valence-band top, the study from r²SCAN's energies, in the same gap, has (+1/−1) at 2.99 eV.", "At a charge of +1, it has 1 Mo at 2.39 Å, 1 O at 2.91 Å, 2 Ba at 2.99 to 3.19 Å and 1 Se at 3.18 Å, where O had 1 Mo at 1.76 Å, 1 O at 2.81 Å, 2 Ba at 2.85 to 2.99 Å and 1 Se at 3.16 Å. At a charge of −1, it has 1 Mo at 2.60 Å, 6 O at 2.86 to 3.14 Å, 2 Ba at 2.89 to 3.31 Å and 2 Se at 3.06 to 3.10 Å, where O had 1 Mo at 1.76 Å, 5 O at 2.72 to 3.09 Å, 2 Ba at 2.85 to 2.99 Å and 1 Se at 3.16 Å, and lies 0.4 Å off the site, and one O atom has moved 0.7 Å off its site.", "At a charge of −1, HSE06 leaves a force of 1.0 eV/Å, net of any in the perfect cell, on an atom, so that state might gain up to some tenths of an eV by relaxing.", "It didn't settle on every site, so a lower one may have been missed."], "on_the_method": {"known_error": "Twenty donors' levels were 0.13 eV from measured ones on average, but the eight deeper than 0.1 eV were 0.3 off and the worst 1.2."}}, "run_times": {"this_property": ["Our DFT code, r²SCAN single point (36 atoms, 24 k-points): 34 s on 4 vCPUs (AMD EPYC).", "Our DFT code, HSE06 single point with band energies (36 atoms, 12 k-points, bands at 2 k-points): 4.0 min on 16 vCPUs (AMD EPYC).", "Our DFT code, r²SCAN single point with band energies (36 atoms, 45 k-points, bands at 4 k-points): 14 s on 16 vCPUs (AMD EPYC).", "Our DFT code, r²SCAN DFPT Γ-point phonons, permittivity and Born charges with their ground state (36 atoms, 24 k-points, further k-points of its own for the field's response): 2.3 min on 16 vCPUs (AMD EPYC).", "pydefect, finite-size charge corrections, 13 runs: 2 to 4 s each on 4 vCPUs, summing to 32 s.", "Its runs, timed or not, include those on the perfect crystal, and the semilocal search for the defect's structures."]}}